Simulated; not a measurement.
{"material": "amorphous MgSiO₃ on Ge₇Sn", "family": "amorphous insulators on silicon, germanium and other cubic channels", "design": {"channel": "Ge7Sn", "host": "Mg", "guest": "Si", "share": 0.5, "nitrogen": 0}, "what": "band alignment of amorphous MgSiO₃ and Ge₇Sn(001), as the mean of 10 stacks", "method": "A stack is periodic, with two abrupt interfaces on Ge₇Sn(001), and has no native oxide, interlayer, hydrogen or fixed charge. The insulator has just enough extra anions to take the electrons of the faces' cut bonds. The channel is an unstrained, ordered cell of eight atoms, and not a random alloy. The insulator was melted and quenched between the faces by the learned potential PET-MAD, with every mass set to 25 u, under restraints that keep the channel whole, its back bonds free of anions, the anions apart and the film unpolarised. Then r²SCAN relaxed it for up to about eight steps at one k-point, with the channel's inner planes held, and lined up the two sides by the potentials at their atoms. The insulator's edges are medians over 6 cells of the glass alone, which PET-MAD quenched and r²SCAN relaxed. They are from PBE0 with 1/ε∞ of exact exchange, in one snapshot of PET-MAD's zero-point and 300 K vibrations. The channel's edges are HSE06's at r²SCAN's lattice, with the valence edge raised as spin–orbit coupling raises r²SCAN's. The code is our DFT code, but for the channel's lattice and spin–orbit shift and the glass's ε∞, which are VASP's. The optical permittivity is from r²SCAN in VASP.", "check_against_measurements": {"summary": "This method failed its check, against internal photoemission from one group on 12 channels and photoemission from seven groups on silicon. Between channels, a change in the insulator's conduction edge over the channel's valence edge was 0.68 eV off (root mean square), where 0.5 was allowed and predicting no change gives 0.70. A change of insulator was 0.69 eV off for electrons, against 0.64, and 0.87 for holes, against 0.92. Without silica, both were about twice as far off as predicting no change. Against internal photoemission, the conduction edges of insulators other than silica lay 0.5 eV too low on silicon, on average, and 0.5 eV too high on germanium. Barriers for holes were 0.7 eV too high on average, and Al₂O₃'s and HfO₂'s on silicon 0.9 to 2.3 eV too high. Nine of the alloy channels weren't compared, SiGe among them. The channel's gap, which the barrier for electrons subtracts, is unchecked, as are the density, the permittivity and the bonds.", "properties": {}}, "caveats": ["The potential feels no long-range field, and it sets where the ions near the interface end up, and so the interface's dipole. Melting eight pairs again in r²SCAN moved their mean barriers by up to 0.7 eV, and the standard errors leave that out.", "A stack has a gap if r²SCAN gives it over 0.3 eV at its one k-point. The others are averaged in, and the mean is unsound if they are the majority.", "By our own rule, a cell is partly crystallised if its cations' strongest Bragg peak is over half a perfect crystal's. Glassy ones have 0.15 to 0.4 of it, and some lie between.", "The hybrid's gaps of these glasses can miss those of real films by about 2 eV either way. Silica's is 9.9 eV against a measured 8.9 (Afanas'ev and Stesmans, 2000)."], "caution": "Some of these results are doubtful; see the notes after them.", "percent_of_stacks_with_a_gap": 70.0, "channel_gap_ev": 0.019, "values": {"electron_barrier_ev": 3.908, "hole_barrier_ev": 3.934, "insulator_gap_ev": 7.861, "density_g_cm3": 2.592, "optical_permittivity": 2.401}, "standard_errors_of_sampling": {"electron_barrier_ev": 0.078, "hole_barrier_ev": 0.093, "insulator_gap_ev": 0.071, "density_g_cm3": 0.024, "optical_permittivity": 0.014}, "standard_deviation_between_stacks_ev": 0.206, "with_the_glass_edges_from": {"r2scan": {"electron_barrier_ev": 2.894, "hole_barrier_ev": 1.673}, "hse06": {"electron_barrier_ev": 3.154, "hole_barrier_ev": 2.516}, "dielectric_dependent_pbe0_at_rest": {"electron_barrier_ev": 4.013, "hole_barrier_ev": 4.059}}, "partly_crystallised_but_counted_with_the_rest": {"stacks": "0 of 10", "cells_of_the_glass": "0 of 6"}, "definitions": "The barrier for holes is the channel's valence edge less the insulator's, and that for electrons is the insulator's conduction edge less the channel's. By our own rule, the glass's valence edge passes over one filled level for every 20 anions, which in oxides usually puts it 0.2 to 0.7 eV under the highest, and with nitrogen can put it further. Its conduction edge passes over up to as many empty levels that are spread over fewer than ten atoms.", "notes_on_the_results": {"caveats": ["The channel has next to no gap in this calculation, and any that the real one has would lower the barrier for electrons."]}, "run_times": ["r²SCAN and HSE06 on the channel's crystal in our DFT code (8 atoms): 55 s on 16 vCPUs (Intel Xeon).", "melt, quench and vibrations of the glass with PET-MAD, 6 runs (120 atoms): 3,242 to 4,259 s each on 4 vCPUs (AMD EPYC).", "r²SCAN relaxation of the glass in our DFT code, 6 runs (120 atoms): 161 to 710 s each on 16 vCPUs (Intel Xeon).", "levels of the glass in our DFT code, once with HSE06 and twice with dielectric-dependent PBE0, 6 runs (120 atoms): 285 to 844 s each on 16 vCPUs (AMD EPYC, Intel Xeon).", "melt and quench of the insulator on the channel with PET-MAD, 10 runs (259 atoms): 1,016 to 1,656 s each on 16 vCPUs (AMD EPYC).", "r²SCAN relaxation of the stack in our DFT code, 10 runs (259 atoms): 258 to 448 s each on 16 vCPUs (AMD EPYC, Intel Xeon)."]}